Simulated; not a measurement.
{"formula": "Bi2ScRhO6", "space_group": "P2_1/c", "property": "Bader charges", "method": {"name": "r²SCAN, with Bader's analysis of the density", "program": "our DFT code", "known_error": "In our tests on over 100 crystals, our DFT code's and VASP's mean charges of an element differed by 0.01 e in the median, and by about 0.3 e at most, in perchlorates, where our DFT code's match a calculation with all the electrons."}, "notes": ["A Bader charge is not an oxidation state: in a salt it's usually smaller, and in an alloy it also counts how the atoms share the space.", "Our own script averages the atoms' charges, and gives any maximum of the density on a bond between two like atoms of a non-metal or metalloid to those atoms.", "The values leave out spin–orbit coupling.", "The remaining notes are on the crystal's structure and ground state.", "In our tests on compounds of Rh, Ir, Pd, Pt or Au with oxygen or a halogen, the gap in r²SCAN was typically 30 to 50% narrower than HSE06's, which may itself be too wide.", "With spin–orbit coupling a gap in r²SCAN is usually too narrow, so it needn't be nearer the real one than the gap without."], "values": {"mean_charges_e": {"Bi": 1.94, "Sc": 2.08, "Rh": 1.36, "O": -1.22}, "mean_basin_volumes_Å3": {"Bi": 16.8, "Sc": 8.2, "Rh": 11.7, "O": 12.0}}, "structure": {"cell": {"a": 5.473, "b": 5.806, "c": 9.546, "beta": 124.01}, "sites": [["Bi", "4e", 0.2578, 0.0514, 0.7464], ["Sc", "2a", 0, 0, 0], ["Rh", "2d", 0.5, 0, 0.5], ["O", "4e", 0.1436, 0.0325, 0.2549], ["O", "4e", 0.2288, 0.6881, 0.0447], ["O", "4e", 0.3661, 0.1963, 0.0508]], "relaxed_in": "r²SCAN", "starting_structure": "a calculated one from the Alexandria database"}, "ground_state": {"method": "r²SCAN", "program": "our DFT code", "energy_above_hull_meV_per_atom": 35, "magnetic_order": "none"}, "run_times": {"this_property": ["Our DFT code, r²SCAN single point with Bader charges (20 atoms, 160 k-points): 11 s on 16 vCPUs (AMD EPYC)."]}}